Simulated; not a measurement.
{"formula": "MgV2O2F6", "space_group": "P1", "property": "magnetic ground state among collinear orders", "method": {"name": "r²SCAN+U (U = 1 eV on V)", "program": "dft", "known_error": "On oxides and halides with a U in our tests, it told rightly whether a magnet has a net moment or is an antiferromagnet in 158 of 184, missed measured ordered moments by 0.3 μB on average, and gave an order to 10 of 11 that really have none. Its competing phases and elements may have used any of our builds. Put on one zero, their energies agreed within 0.13 meV per atom in nine of ten, but about one magnetic run in fifty ended in another state."}, "notes": ["The moments are spins alone, and a site's is that within a sphere whose radius is about 0.4 of its atom's shortest bond.", "A label such as V1 counts that element's sites, in the structure's order.", "In our tests on five chlorides and bromides, the gap in r²SCAN with a U was up to 1.5 eV too narrow. We have tested no fluoride, whose gap may be several eV too narrow.", "A U can give moments to a compound with one d electron that really has none, as it does the metal SrVO₃, and VO₂, whose ions really pair."], "caution": "Some of these results are doubtful; see the notes after them.", "values": {"magnetic_order": "ferromagnetic", "kind_of_order_is_decided_in_this_method": false, "net_moment_μB_per_formula_unit": 2.0, "magnetisation_T": 0.15, "site_moments_μB": {"V1": 0.78, "V2": 0.72, "O1": -0.1, "O2": -0.12}, "list_of_orders": [{"order": "parallel spins", "energy_meV_per_magnetic_atom": 0}, {"order": "spins opposed in none of the V1–V2 pairs at 3.41 Å, none at 3.56 Å, none at 4.45 Å and all at 4.95 Å", "energy_meV_per_magnetic_atom": 0.0}, {"order": "spins opposed in none of the V1–V2 pairs at 3.41 Å, none at 3.56 Å, all at 4.45 Å and all at 4.95 Å", "energy_meV_per_magnetic_atom": 0.1}, {"order": "spins opposed in none of the V1–V2 pairs at 3.41 Å, none at 3.56 Å, all at 4.45 Å and none at 4.95 Å", "energy_meV_per_magnetic_atom": 0.1}, {"order": "spins opposed in all of the V1–V2 pairs at 3.41 Å, all at 3.56 Å, none at 4.45 Å and all at 4.95 Å", "energy_meV_per_magnetic_atom": 28}]}, "structure": {"cell": {"a": 5.144, "b": 5.974, "c": 5.42, "alpha": 83, "beta": 102.75, "gamma": 96.18}, "sites": [["Mg", "1a", 0, 0, 0], ["V", "1a", 0.4757, 0.2135, 0.5663], ["V", "1a", 0.9593, 0.5205, 0.2476], ["O", "1a", 0.2358, 0.4653, 0.4477], ["O", "1a", 0.715, 0.3664, 0.4491], ["F", "1a", 0.0847, 0.691, 0.9728], ["F", "1a", 0.2774, 0.1528, 0.8234], ["F", "1a", 0.2806, 1.0461, 0.3174], ["F", "1a", 0.6817, 0.9726, 0.7245], ["F", "1a", 0.8507, 0.289, 0.03], ["F", "1a", 0.8203, 0.7934, 0.2534]], "relaxed_in": "r²SCAN+U (U = 1 eV on V)", "starting_structure": "a calculated one from the Materials Project"}, "ground_state": {"method": "r²SCAN+U", "program": "dft", "energy_above_hull_meV_per_atom": 102}, "notes_on_the_results": {"notes": ["By their coarse meshes of k-points, the list's energies can be several meV off.", "The crystal's relaxation moved far from the starting structure.", "Another structure of this formula, one from the Materials Project in space group P1 too but with its atoms arranged differently, lies 39 meV per atom below the crystal.", "The magnetic order is undecided, since the lowest states are too close to rank with confidence. One of them has opposed spins and no net moment, and the values are for another. The pairs that O bridges at over 140° are V–O–V at 3.41 Å (140°) and 3.56 Å (168°).", "This is the lowest state found from 23 collinear starts. The list's distances and energies, per V, are from rougher runs with fewer k-points, on the structure relaxed from parallel spins. With the full k-points, and relaxed only where that promised a gain, the best other state lies within 0.1 meV per V of it. The list leaves out further states, from +5.3 up.", "The electrons with a U may settle in several states, and this is the lowest that a search found in this cell."]}}